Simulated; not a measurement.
{"formula": "BaTaV2O8", "space_group": "P1", "property": "relaxed structure and formation energy", "method": {"name": "r²SCAN+U (U = 1 eV on V)", "program": "dft", "known_error": "On oxides and halides with a U in our tests, it missed measured formation enthalpies by 0.03 eV per atom and volumes by 1% on average. Its competing phases and elements may have used any of our builds. Put on one zero, their energies agreed within 0.13 meV per atom in nine of ten, but about one magnetic run in fifty ended in another state."}, "notes": ["A learned potential took the relaxation's first steps, and DFT finished it. No distortion of lower symmetry was looked for, except any that an order of spins or orbitals brings, so the crystal may be unstable against one.", "The values with spin–orbit coupling rest on a further run, with no atom moved and the spins started along c. All the others leave it out.", "The hull is built from a list of measured and predicted phases of these elements, in the same method. Most of those were relaxed by a learned potential and then loosely by DFT, which in a few left the potential's cell as it was.", "The energies of the metals with a U, and of O₂, F₂ and Cl₂, each have a shift that is fitted to measured formation enthalpies.", "A label such as V1 counts that element's sites, in the structure's order.", "The formation energy is relative to bcc Ba, bcc Ta, V's fitted energy and O₂'s fitted energy.", "Our list of phases has no other structure of this formula, so none was compared.", "Its gap is called direct or indirect in the zone of the magnetic cell, which is twice as large as the crystal's primitive cell and folds its bands.", "In our tests on six oxides and oxyhalides of Ti or V with one d electron, the gap in r²SCAN with a U was 0.1 to 0.7 eV too narrow in three, but about 0.8 too wide in the three whose measured gaps are only 0.1 to 0.2 eV.", "r²SCAN+U can choose the wrong magnetic order, or give one to a crystal that really has none.", "A U can give moments to a compound with one d electron that really has none, as it does the metal SrVO₃, and VO₂, whose ions really pair.", "With a U, an order of the d orbitals can distort a crystal far more than it really does."], "caution": "Some of these results are doubtful; see the notes after them.", "structure": {"cell": {"a": 5.544, "b": 5.61, "c": 7.212, "alpha": 89.59, "beta": 89.69, "gamma": 60.72}, "sites": [["Ba", "1a", 0, 0, 0], ["Ta", "1a", 0.9936, 0.9808, 0.4941], ["V", "1a", 0.3281, 0.3193, 0.2486], ["V", "1a", 0.6627, 0.6399, 0.7483], ["O", "1a", 0.1577, 0.1375, 0.3424], ["O", "1a", 0.1598, 0.6586, 0.3387], ["O", "1a", 0.3214, 0.8174, 0.6763], ["O", "1a", 0.3298, 0.278, 0.0215], ["O", "1a", 0.6605, 0.6214, 0.9756], ["O", "1a", 0.6774, 0.123, 0.3401], ["O", "1a", 0.8305, 0.303, 0.6701], ["O", "1a", 0.8384, 0.8119, 0.6832]], "relaxed_in": "r²SCAN+U (U = 1 eV on V)", "before_relaxation": {"source": "a calculated one from the Alexandria database", "space_group": "P-3m1", "cell": {"a": 5.669, "c": 7.316}, "sites": [["Ba", "1a", 0, 0, 0], ["Ta", "1b", 0, 0, 0.5], ["V", "2d", "1/3", "2/3", 0.2549], ["O", "2d", "1/3", "2/3", 0.0246], ["O", "6i", 0.1605, 0.8395, 0.3337]]}}, "values": {"formation_energy_eV_per_atom": -2.85, "energy_above_hull_meV_per_atom": 70, "band_gap_eV": 0.66, "gap_is_direct": false, "least_direct_gap_eV": 0.85, "density_g_per_cm3": 4.65, "volume_Å3_per_atom": 16.3, "magnetic_order": "antiferromagnetic", "kind_of_order_is_decided_in_this_method": false, "net_moment_μB_per_formula_unit": 0.0, "formation_energy_with_spin_orbit_eV_per_atom": -2.849, "band_gap_with_spin_orbit_eV": 0.65, "dimensions_of_bonding": 3, "is_polar": true, "nearest_neighbours_Å": {"V–O": 1.64, "Ta–O": 1.89, "Ba–O": 2.8}, "neighbours": {"Ba": "12 O at 2.80 to 3.54 Å", "Ta": "6 O at 1.89 to 2.06 Å [TaO₆ octahedron, angles 81 to 94°]", "V1": "4 O (1 at 1.66, 1 at 1.79 and 2 at 1.82 Å) [VO₄ tetrahedron, angles 103 to 119°]", "V2": "4 O (1 at 1.64, 2 at 1.73 and 1 at 1.75 Å) [VO₄ tetrahedron, angles 106 to 112°]", "O1, O2, O3, O6, O7 and O8": "1 V at 1.73 to 1.82 Å, 1 Ta at 1.89 to 2.06 Å (V–O–Ta 154 to 166°) and 1 Ba at 2.80 to 2.95 Å", "O4 and O5": "1 V at 1.64 to 1.66 Å and 3 Ba at 2.93 to 3.54 Å"}, "shortest_distances_of_other_pairs_Å": {"Ba–Ta": 3.56, "Ba–V": 3.61, "Ta–V": 3.68}, "lowest_mixture_of_other_formulas": [{"formula": "BaTa2V2O11", "space_group": "R-3m", "share_of_atoms": 0.444, "formation_energy_eV_per_atom": -2.961, "structure_is_from": "OQMD"}, {"formula": "Ba2V3O9", "space_group": "Cc", "share_of_atoms": 0.389, "formation_energy_eV_per_atom": -2.856, "structure_is_by_analogy": true}, {"formula": "TaVO4", "space_group": "I4_1md", "share_of_atoms": 0.167, "formation_energy_eV_per_atom": -2.959, "structure_is_from": "the Materials Project"}], "energy_above_that_mixture_meV_per_atom": 70}, "notes_on_the_results": {"notes": ["As its structure relaxed, its spins took another pattern, or gathered on other atoms, than in any order that was first compared. In most such crystals with a gap, another of our runs found a state with parallel spins that lay nearly as low, or lower. So its lead over parallel spins may not measure their coupling, and the kind of order isn't decided.", "The crystal's relaxation began in space group P-3m1 with 12 atoms in the primitive cell, and didn't keep that symmetry.", "Through its 12 O, Ba shares faces with 2 Ta, and edges with 6 Ba and 6 V. Through its 6 O, Ta shares faces with 2 Ba, and corners with 6 V. Through its 4 O, each V shares edges with 3 Ba, and corners with 3 Ta.", "The Ba₂V₃O₉ in the mixture lies 5 meV per atom below a measured form, which is in space group P2_1 (COD 2002782).", "Against the structure on which the magnetic orders were first compared, the lowest one's relaxation strains the crystal by up to 1.3% and shifts atoms by up to 0.20 Å.", "Occupations of the d shells' natural orbitals, out of 1 for each spin, with U = 1 eV on V: V1, majority 0.92, 0.35, 0.31, 0.29, 0.22 and minority 0.31, 0.28, 0.25, 0.21, 0.15; V2, 0.36, 0.34, 0.33, 0.30, 0.29 in both spins.", "The electrons with a U may settle in several states, and this is the lowest that a search found in this cell. The orbitals with a U have less symmetry than the starting structure, and the atoms were free to follow."]}, "run_times": {"relaxation_and_ground_state": ["The learned potential PET-OMat, first guess at the structure, which DFT may not use (12 atoms): 13 s on 4 vCPUs (AMD EPYC).", "r²SCAN+U single point, 12 runs: from 10 s to 69 s (both of those: 12 atoms, 4×4×4 k-mesh, spin-polarised) on 4 vCPUs, summing to 5.4 min.", "r²SCAN+U single point, 27 runs (spin-polarised): from 10 s (12 atoms, 120 k-points, light settings) to 40 s (24 atoms, 72 k-points, light settings) on 16 vCPUs (AMD EPYC), summing to 9.0 min.", "r²SCAN+U search for the lowest filling of the orbitals, 4 runs (spin-polarised, light settings): from 24 s to 3.5 min (both of those: 12 atoms, 18 k-points) on 4 vCPUs (AMD EPYC), summing to 5.0 min.", "r²SCAN+U relaxation, 14 runs: from 32 s (12 atoms, 224 k-points, spin-polarised, 2 steps) to 6.8 min (24 atoms, 96 k-points, spin-polarised, 31 steps) on 16 vCPUs (AMD EPYC), summing to 19 min.", "r²SCAN+U single point with band energies, 3 runs (24 atoms, spin-polarised): from 20 s (36 k-points, bands at 13 k-points) to 2.9 min (240 k-points, bands at 187 k-points) on 16 vCPUs (AMD EPYC), summing to 4.6 min.", "r²SCAN+U+SOC single point with band energies (24 atoms, 36 k-points, bands at 13 k-points): 58 s on 16 vCPUs (AMD EPYC).", "Together these used 9.7 vCPU-hours."]}}